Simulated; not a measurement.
{"material": "amorphous SiO₂/largely crystalline HfO₂ with an oxide layer of 50% La and 50% Nb", "family": "dipole layers between amorphous silica and largely crystalline hafnia", "design": {"dopant": "La", "codopant": "Nb", "share": 50}, "added_cations_1e14_per_cm2": {"La": 3.63, "Nb": 3.63}, "method": "Learned potentials made this structure. NEP89 quenched the two films, and PET-MAD relaxed them, and then, with every mass set to 25 u, melted the middle of the stack at 5000 K, held it at 3200 K for 4.5 ps, cooled it to 1400 K in 9 ps and then to 100 K, and relaxed it. r²SCAN at 500 eV (PAW, Γ point, dipole correction) then relaxed it for up to 12 steps, towards 0.12 eV/Å. Atoms tagged 0 stayed where the potentials put them, and those tagged 2 moved as one body. The undoped stacks' and crystalline oxides' values were calculated beforehand in the DFT code, with the same PAW files. A threshold shift is the vacuum step of a blank, which is the same stack with a layer of HfO₂, less this stack's.", "check_against_measurements": "This method missed its check: for six elements, differences between mean shifts were 0.32 V off, where 0.25 was allowed and predicting no change gives 0.44. That supports a large change's direction, and not its size. The other quantities are unchecked. No measured shift was compared for Nb.", "limits": "There is no silicon channel, gate metal or fixed charge, and the layer was put at the interface by hand. The potentials have no explicit long-range electrostatics. PET-MAD's energies favour large dipoles more than r²SCAN's do, so it probably exaggerates differences between layers. The slab's free faces can set its gap. The melt's height is fixed by an assumed volume for each oxide, which the added thickness mostly repeats.", "note": "This is one small glass. Its step scatters from glass to glass by 0.6 to 1.2 V, depending on the layer, so only the mean of many is a prediction. A state's shares are as the DFT code divides it among the atoms, and another division would give other shares.", "zero_of_the_shifts": "The blank only adds HfO₂ to HfO₂, which should shift nothing, yet its vacuum step lies 0.26 ± 0.05 V from that of the stack with no layer, for an unknown cause. So the zero of these shifts is unsure by about that much, and those from the blank were mostly more negative than the measured ones.", "threshold_shift_of_all_cells_V": {"mean": -0.347, "standard_error": 0.067, "cells": 127, "mean_from_the_stack_with_no_layer": -0.077}, "r2SCAN": {"vacuum_step_hafnia_less_silica_eV": 0.519, "slab_gap_eV": 3.415, "highest_filled_state_shares": {"O": 0.95, "Si": 0.0, "Hf": 0.05, "La": 0.0, "Nb": 0.0}, "lowest_empty_state_shares": {"O": 0.33, "Si": 0.0, "Hf": 0.06, "La": 0.01, "Nb": 0.6}, "threshold_shift_V": -2.215, "largest_force_left_eV_per_angstrom": 0.119, "dopants": {"La": {"effective_coordination_number": 4.28, "oxygen_bond_angstrom": 2.344, "share_of_its_oxygens_on_Si": 0.5, "share_of_its_oxygens_on_Hf": 0.29}, "Nb": {"effective_coordination_number": 4.83, "oxygen_bond_angstrom": 1.927, "share_of_its_oxygens_on_Si": 0.22, "share_of_its_oxygens_on_Hf": 0.56}}, "Si_O_Si_bridges": 42, "oxygens_on_one_Si": 12, "O_O_bonds": 0}, "structure_from_the_learned_potentials": {"cell_angstrom": [10.5, 10.5, 30.0], "elements": "O O O O O Si Si O O O O O O O Si O O Si O O O Si Si Si Si O O Si O O O Si O Si O O O O O O O Si O O O Si O Si O O Si Si O O Si O Si O O Si Si O O O Si O Si O O Si O Si O O O O Hf Hf O Hf Hf O O O O O O O O Hf O O Hf Hf O Hf O Hf Hf O O O Hf O Hf Hf O Hf O Hf O O O O Hf O Hf Hf O Hf O Hf O Hf O O O O O O O O O O O O O O O Hf Hf Hf O O O La O O Nb O O Nb O O O O O O O O La Nb Nb O O La La O", "tags": "000100001100000111100001011101001111100100100110101111101101001110011110211212212211111222212122211111211222112122121222111211122212112221212112111111111111111111111111", "positions_angstrom": [[8.595, 2.858, 5.347], [7.49, 2.323, 7.657], [4.572, 2.184, 7.942], [5.778, 4.059, 14.875], [8.938, 7.068, 8.598], [7.246, 3.088, 6.248], [4.482, 1.883, 6.352], [7.182, 4.684, 6.531], [7.68, 3.145, 11.532], [4.86, 9.748, 9.989], [0.291, 10.341, 8.012], [3.583, 8.041, 5.895], [9.866, 8.601, 6.305], [5.073, 6.066, 6.459], [10.054, 2.414, 5.949], [10.03, 4.524, 11.588], [4.047, 3.791, 12.912], [4.069, 2.603, 9.422], [3.372, 4.1, 9.78], [5.875, 2.416, 5.668], [7.478, 7.368, 6.497], [3.532, 6.531, 6.499], [8.811, 2.454, 8.579], [6.2, 9.518, 10.843], [6.568, 6.095, 7.034], [8.8, 3.851, 9.365], [3.11, 1.26, 9.719], [9.729, 3.07, 16.949], [2.935, 6.519, 8.02], [1.796, 5.375, 12.487], [10.207, 0.818, 5.611], [3.209, 9.513, 6.483], [2.549, 0.245, 15.947], [9.917, 8.729, 11.82], [2.301, 9.414, 10.565], [2.78, 0.536, 12.625], [9.064, 1.175, 9.519], [2.65, 5.409, 5.686], [6.499, 6.269, 8.655], [5.336, 2.543, 10.44], [4.184, 0.282, 6.107], [2.167, 3.931, 6.226], [1.219, 5.789, 9.947], [8.343, 9.506, 8.124], [10.048, 2.59, 7.559], [7.636, 6.894, 9.618], [5.967, 1.975, 13.01], [9.527, 10.202, 9.021], [7.906, 5.825, 10.812], [0.786, 3.398, 5.523], [5.04, 3.012, 13.928], [2.158, 9.604, 12.196], [9.786, 9.306, 10.316], [5.9, 8.968, 12.349], [0.628, 5.782, 11.498], [2.064, 4.099, 7.861], [3.337, 10.095, 9.532], [2.924, 8.465, 13.045], [1.741, 9.798, 5.887], [8.565, 4.335, 10.877], [8.673, 8.107, 7.329], [3.147, 9.31, 8.085], [10.371, 7.178, 11.735], [6.888, 0.502, 11.028], [7.141, 8.68, 13.439], [3.262, 2.797, 5.822], [2.335, 5.307, 8.932], [7.094, 8.314, 10.198], [6.924, 7.257, 14.153], [6.478, 2.03, 11.473], [6.832, 9.761, 14.598], [0.245, 10.005, 6.421], [3.941, 2.702, 24.586], [2.498, 2.701, 20.637], [4.591, 4.8, 18.859], [1.5, 2.701, 24.647], [8.873, 0.905, 20.488], [2.649, 4.45, 24.221], [9.149, 7.95, 22.632], [1.044, 9.71, 19.446], [0.06, 6.2, 23.122], [9.19, 9.706, 24.583], [7.451, 7.86, 19.02], [4.992, 6.192, 21.012], [4.953, 7.962, 19.073], [5.043, 9.681, 20.993], [2.192, 7.981, 19.019], [9.189, 2.705, 24.585], [6.748, 2.703, 24.64], [2.648, 0.95, 24.22], [6.429, 0.953, 22.822], [10.238, 8.109, 19.014], [7.895, 4.452, 24.214], [3.478, 4.48, 20.511], [1.499, 9.699, 24.645], [0.062, 2.702, 23.116], [9.152, 0.959, 22.629], [0.973, 2.514, 19.234], [3.637, 0.951, 20.49], [7.767, 9.68, 20.714], [8.975, 1.952, 16.125], [7.757, 2.606, 20.769], [2.648, 7.949, 24.222], [9.488, 4.527, 16.213], [4.854, 4.43, 16.791], [5.31, 6.203, 23.112], [6.425, 4.453, 22.823], [7.896, 7.952, 24.214], [6.13, 2.867, 17.309], [6.289, 2.546, 19.304], [3.901, 0.953, 22.635], [4.725, 7.925, 15.343], [6.749, 6.203, 24.638], [3.942, 9.705, 24.592], [8.853, 7.894, 20.517], [3.9, 7.956, 22.635], [3.652, 7.994, 20.559], [7.898, 0.953, 24.212], [1.177, 0.952, 22.831], [0.064, 9.7, 23.116], [10.394, 6.269, 20.948], [8.796, 4.379, 20.408], [4.264, 1.908, 14.855], [5.311, 2.702, 23.113], [7.145, 4.434, 19.189], [8.487, 7.52, 16.269], [4.978, 2.776, 20.888], [1.175, 4.453, 22.835], [1.501, 6.2, 24.653], [3.944, 6.203, 24.589], [10.251, 0.758, 19.038], [6.749, 9.703, 24.64], [2.214, 0.863, 18.95], [10.294, 9.686, 21.039], [9.146, 4.458, 22.63], [3.897, 4.456, 22.632], [9.19, 6.202, 24.594], [7.483, 0.887, 18.822], [1.177, 7.947, 22.834], [6.269, 9.612, 19.28], [5.31, 9.703, 23.117], [6.231, 6.238, 19.394], [7.767, 6.162, 20.867], [6.426, 7.954, 22.823], [0.874, 6.553, 17.177], [3.796, 6.179, 13.791], [1.62, 2.752, 14.434], [6.318, 9.378, 17.128], [2.41, 2.06, 15.989], [3.454, 2.979, 17.194], [9.498, 3.227, 18.564], [9.602, 6.234, 17.02], [10.299, 2.727, 20.935], [0.82, 2.628, 17.062], [3.49, 5.334, 15.682], [5.003, 0.842, 19.041], [9.48, 5.714, 18.79], [2.512, 9.72, 20.851], [0.559, 9.606, 12.536], [8.538, 8.855, 12.637], [2.054, 2.868, 12.345], [1.034, 6.425, 19.324], [6.436, 7.781, 16.099], [1.596, 4.577, 19.151], [6.103, 6.204, 17.112], [7.021, 1.057, 16.282], [4.172, 10.017, 14.414], [2.476, 6.265, 20.731]]}, "structure_after_r2SCAN": {"cell_angstrom": [10.5, 10.5, 30.0], "elements": "O O O O O Si Si O O O O O O O Si O O Si O O O Si Si Si Si O O Si O O O Si O Si O O O O O O O Si O O O Si O Si O O Si Si O O Si O Si O O Si Si O O O Si O Si O O Si O Si O O O O Hf Hf O Hf Hf O O O O O O O O Hf O O Hf Hf O Hf O Hf Hf O O O Hf O Hf Hf O Hf O Hf O O O O Hf O Hf Hf O Hf O Hf O Hf O O O O O O O O O O O O O O O Hf Hf Hf O O O La O O Nb O O Nb O O O O O O O O La Nb Nb O O La La O", "tags": "000100001100000111100001011101001111100100100110101111101101001110011110211212212211111222212122211111211222112122121222111211122212112221212112111111111111111111111111", "positions_angstrom": [[8.595, 2.858, 5.347], [7.49, 2.323, 7.657], [4.572, 2.184, 7.942], [5.768, 4.096, 14.889], [8.938, 7.068, 8.598], [7.246, 3.088, 6.248], [4.482, 1.883, 6.352], [7.182, 4.684, 6.531], [7.687, 3.142, 11.518], [4.898, 9.744, 9.974], [0.291, 10.341, 8.012], [3.583, 8.041, 5.895], [9.866, 8.601, 6.305], [5.073, 6.066, 6.459], [10.054, 2.414, 5.949], [10.034, 4.518, 11.565], [4.014, 3.752, 12.968], [4.07, 2.594, 9.432], [3.387, 4.105, 9.757], [5.875, 2.416, 5.668], [7.478, 7.368, 6.497], [3.532, 6.531, 6.499], [8.811, 2.454, 8.579], [6.22, 9.526, 10.868], [6.568, 6.095, 7.034], [8.798, 3.855, 9.353], [3.12, 1.24, 9.708], [9.805, 3.177, 17.028], [2.935, 6.519, 8.02], [1.791, 5.377, 12.499], [10.207, 0.818, 5.611], [3.209, 9.513, 6.483], [2.597, 0.254, 16.094], [9.934, 8.73, 11.83], [2.364, 9.377, 10.594], [2.799, 0.524, 12.66], [9.067, 1.177, 9.513], [2.65, 5.409, 5.686], [6.499, 6.269, 8.655], [5.336, 2.537, 10.446], [4.184, 0.282, 6.107], [2.167, 3.931, 6.226], [1.225, 5.793, 9.947], [8.343, 9.506, 8.124], [10.048, 2.59, 7.559], [7.635, 6.899, 9.624], [5.978, 2.005, 13.03], [9.527, 10.202, 9.021], [7.893, 5.818, 10.805], [0.786, 3.398, 5.523], [5.041, 3.004, 13.978], [2.21, 9.582, 12.228], [9.807, 9.322, 10.321], [5.929, 8.978, 12.372], [0.631, 5.778, 11.503], [2.064, 4.099, 7.861], [3.366, 10.08, 9.547], [2.974, 8.451, 13.086], [1.741, 9.798, 5.887], [8.565, 4.335, 10.87], [8.673, 8.107, 7.329], [3.147, 9.31, 8.085], [10.348, 7.166, 11.715], [6.9, 0.513, 11.047], [7.167, 8.727, 13.48], [3.262, 2.797, 5.822], [2.335, 5.307, 8.932], [7.108, 8.319, 10.201], [6.989, 7.307, 14.202], [6.474, 2.035, 11.494], [6.852, 9.826, 14.621], [0.245, 10.005, 6.421], [3.953, 2.784, 24.671], [2.527, 2.78, 20.733], [4.635, 4.854, 18.924], [1.511, 2.784, 24.731], [8.9, 0.976, 20.571], [2.66, 4.533, 24.306], [9.161, 8.033, 22.717], [1.078, 9.785, 19.533], [0.072, 6.282, 23.207], [9.201, 9.788, 24.667], [7.492, 7.941, 19.082], [5.013, 6.263, 21.084], [4.988, 8.032, 19.156], [5.064, 9.76, 21.063], [2.236, 8.051, 19.117], [9.201, 2.787, 24.67], [6.759, 2.785, 24.724], [2.659, 1.033, 24.305], [6.44, 1.035, 22.906], [10.276, 8.179, 19.096], [7.906, 4.534, 24.298], [3.521, 4.556, 20.6], [1.511, 9.781, 24.73], [0.074, 2.785, 23.201], [9.163, 1.041, 22.713], [1.011, 2.594, 19.336], [3.67, 1.032, 20.575], [7.782, 9.764, 20.79], [9.059, 2.074, 16.171], [7.782, 2.672, 20.835], [2.66, 8.032, 24.307], [9.604, 4.644, 16.307], [4.924, 4.48, 16.872], [5.322, 6.285, 23.197], [6.436, 4.535, 22.907], [7.907, 8.034, 24.299], [6.221, 2.936, 17.363], [6.33, 2.623, 19.378], [3.913, 1.035, 22.719], [4.793, 7.906, 15.37], [6.76, 6.286, 24.723], [3.953, 9.787, 24.677], [8.883, 7.98, 20.597], [3.911, 8.039, 22.72], [3.683, 8.071, 20.645], [7.91, 1.035, 24.297], [1.188, 1.034, 22.915], [0.075, 9.782, 23.2], [10.414, 6.344, 21.025], [8.824, 4.459, 20.49], [4.317, 1.894, 14.935], [5.322, 2.785, 23.198], [7.186, 4.51, 19.27], [8.52, 7.623, 16.312], [5.008, 2.862, 20.961], [1.186, 4.536, 22.92], [1.513, 6.282, 24.738], [3.956, 6.285, 24.674], [10.292, 0.842, 19.134], [6.761, 9.786, 24.725], [2.26, 0.948, 19.026], [10.311, 9.762, 21.114], [9.158, 4.541, 22.714], [3.909, 4.539, 22.717], [9.201, 6.284, 24.678], [7.526, 0.951, 18.878], [1.188, 8.029, 22.918], [6.291, 9.686, 19.361], [5.322, 9.786, 23.201], [6.273, 6.315, 19.479], [7.796, 6.248, 20.935], [6.438, 8.036, 22.908], [0.941, 6.669, 17.274], [3.824, 6.163, 13.884], [1.684, 2.744, 14.57], [6.308, 9.434, 17.174], [2.476, 2.072, 16.139], [3.569, 2.988, 17.286], [9.545, 3.312, 18.636], [9.677, 6.361, 17.104], [10.322, 2.825, 21.013], [0.893, 2.707, 17.164], [3.51, 5.321, 15.77], [5.044, 0.921, 19.124], [9.524, 5.793, 18.85], [2.536, 9.802, 20.935], [0.604, 9.563, 12.543], [8.562, 8.902, 12.652], [1.998, 2.835, 12.477], [1.086, 6.49, 19.425], [6.516, 7.829, 16.173], [1.656, 4.657, 19.215], [6.161, 6.257, 17.178], [7.13, 1.107, 16.379], [4.16, 9.989, 14.553], [2.499, 6.338, 20.838]]}, "run_times": ["melt and quench of 2 cells with the learned potential PET-MAD, 64 runs (168 atoms): 2,417 to 5,120 s each on 4 vCPUs (AMD EPYC, Intel Xeon).", "r²SCAN relaxation, 127 runs (168 atoms): 125 to 1,059 s each on 16 vCPUs (AMD EPYC, Intel Xeon).", "HSE06 single point, 4 runs (168 atoms): 414 to 1,059 s each on 16 vCPUs (AMD EPYC, Intel Xeon)."]}